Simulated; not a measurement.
{"formula": "DyVO4", "space_group": "I4_1/amd", "property": "relaxed structure and ground state", "method": {"name": "optB86b-vdW", "program": "VASP 6.6.1", "in_general": "The crystal is relaxed with density functional theory in VASP, a plane-wave PAW code, using optB86b-vdW, a nonlocal van der Waals functional, with spin. DFT starts from a learned potential's guess (PET-MAD or PET-OMat) where that lies near the starting structure, and from the starting structure too where the guess goes far. A few collinear magnetic orders are tried wherever a moment survives, and the relaxation keeps the starting symmetry unless such an order lowers it. All this is at 0 K, for perfectly ordered crystals, without zero-point energy, spin–orbit coupling or a Hubbard U. VASP gives the energies, forces and stresses, and our own optimiser moves the atoms and the cell, with the stress corrected for the finite cutoff.", "caveats": ["Holding 4f in the core can leave false steps in formation energy against La and Lu, which keep it in the valence. We haven't measured them in optB86b-vdW. A frozen 4f shell overstates the lanthanides' contraction. In our r²SCAN tests against measured cells, insulators' volumes were typically 2% too large with Pr or Nd and 1 to 2% too small with Dy to Tm, against 0.5% too large with Y, La or Lu.", "Our PAW files hold the 4f electrons of Dy in the core, as those of a trivalent ion, so its 4f moments and levels are left out unless a method treats that shell by name."]}, "notes": ["Dy is calculated as trivalent, with its 4f electrons held in the core, so their moment and levels are left out.", "Holding 4f in the core can leave false steps in formation energy against La and Lu, which keep it in the valence. We haven't measured them in optB86b-vdW. A frozen 4f shell overstates the lanthanides' contraction. In our r²SCAN tests against measured cells, insulators' volumes were typically 2% too large with Pr or Nd and 1 to 2% too small with Dy to Tm, against 0.5% too large with Y, La or Lu."], "values": {"volume_Å3_per_atom": 13.33, "density_g_per_cm3": 5.76, "formation_energy_eV_per_atom": -3.215, "band_gap_eV": 2.9, "least_direct_gap_eV": 2.9, "magnetic_order_without_4f_moments": "none"}, "structure": {"origin_choice": 2, "cell": {"a": 7.136, "c": 6.28}, "sites": [["Dy", "4a", 0, 0.75, 0.125], ["V", "4b", 0, 0.25, 0.375], ["O", "16h", 0, 0.0652, 0.2005]], "relaxed_in": "optB86b-vdW", "starting_structure": "a measured one from the Crystallography Open Database", "before_relaxation": {"space_group": "I4_1/amd", "origin_choice": 2, "cell": {"a": 7.143, "c": 6.313}, "sites": [["Dy", "4a", 0, 0.75, 0.125], ["V", "4b", 0, 0.25, 0.375], ["O", "16h", 0, 0.065, 0.199]]}}, "measured": ["Measured at an unlisted temperature: a = 7.143 Å and c = 6.313 Å (Fuess and Kallel, Journal of Solid State Chemistry 5, 11, 1972; COD 1526060). The relaxed volume is 0.7% smaller. In the measured cell, the relaxed fractional coordinates put every atom within 0.01 Å of its measured place."], "notes_on_the_results": {"notes": ["Relaxed DyVO₄: space group I4_1/amd, 12 atoms in the primitive cell, 13.33 Å³ per atom, 5.76 g/cm³", "Neighbours: Dy has 8 O (4 at 2.30 and 4 at 2.43 Å) [distorted DyO₈ triangular dodecahedron]. V has 4 O at 1.71 Å [VO₄ tetrahedron, angles 101 to 114°]. O has 1 V at 1.71 Å and 2 Dy at 2.30 and 2.43 Å. The shortest Dy–V distance is 3.14 Å, Dy–Dy 3.90 Å and V–V 3.90 Å.", "Formation energy: −3.215 eV per atom, from hcp Dy (space group P6_3/mmc), bcc V (space group Im-3m) and O₂ molecules.", "Magnetism: no moments survive from a start with parallel spins. Dy's 4f moment is left out, since its 4f electrons are held in the core.", "Band gap (optB86b-vdW): 2.90 eV, direct, at Γ."]}, "run_times": {"this_calculation": ["VASP, optB86b-vdW single point, 2 runs (12 atoms): 52 s (3×3×3 k-mesh, spin-polarised, light settings) and 2.5 min (5×5×5 k-mesh) on 16 vCPUs (AMD EPYC).", "The learned potential PET-OMat, finite-difference Hessian to precondition DFT's relaxation (12 atoms): 11 s on 4 vCPUs (AMD EPYC).", "VASP, optB86b-vdW relaxation (12 atoms, 3×3×3 k-mesh, 3 steps): 81 s on 16 vCPUs (AMD EPYC).", "VASP, optB86b-vdW single point with band energies (12 atoms, 4×4×4 k-mesh, bands at 79 k-points): 2.5 min on 16 vCPUs (AMD EPYC).", "Together these used 1.9 vCPU-hours."]}}